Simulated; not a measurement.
{"formula": "Y5Ir2Zn", "space_group": "I4/mcm", "property": "electric field gradients and quadrupole couplings", "method": {"name": "r²SCAN", "program": "dft", "known_error": "These runs use's own PAW data, which differ from the ground state's."}, "notes": ["The gradients are for atoms at rest. Vzz is the tensor's principal value of largest size. A coupling is the size of eQVzz/h, for the isotope's tabulated quadrupole moment Q (Stone, IAEA, INDC(NDS)-0833, 2021). A site's number counts its element's sites in the structure's order.", "Spin–orbit coupling is left out, which can move the gradients at and beside Ir. In our tests it moved some heavy elements' by next to nothing, and Bi's in Bi₂Se₃ by over half."], "caution": "Some of these results are doubtful; see the notes after them.", "structure": {"cell": {"a": 7.695, "c": 13.34}, "sites": [["Y", "4c", 0, 0, 0], ["Y", "16l", 0.1614, 0.6614, 0.1371], ["Ir", "8h", 0.3608, 0.8608, 0], ["Zn", "4a", 0, 0, 0.25]], "relaxed_in": "r²SCAN", "starting_structure": "a calculated one from the Alexandria database"}, "values": {"sites": {"Y1": {"Vzz_1e21_V_per_m2": 7.72, "asymmetry": 0.0}, "Y2": {"Vzz_1e21_V_per_m2": 0.74, "asymmetry": 0.11}, "Ir": {"Vzz_1e21_V_per_m2": -15.4, "asymmetry": 0.21, "Vzz_axis": "at right angles to c (towards a neighbouring Ir)", "isotope": "191Ir", "quadrupole_coupling_size_MHz": 304, "highest_NQR_line_MHz": 153}, "Zn": {"Vzz_1e21_V_per_m2": 0.86, "asymmetry": 0.0, "isotope": "67Zn", "quadrupole_coupling_size_MHz": 2.55, "highest_NQR_line_MHz": 0.765}}}, "ground_state": {"method": "r²SCAN", "program": "dft", "energy_above_hull_meV_per_atom": 30, "magnetic_order": "none"}, "notes_on_the_results": {"notes": ["By Löwdin's projections in the DFT code, Ir's d orbitals hold 8.17 electrons, and dxy + dx²−y² − (dxz + dyz)/2 − dz² is +0.04, with z along the axis of Vzz. These counts move charge from anions to cations, so they compare only between sites with like neighbours, and to about 0.03 electron. A positive imbalance makes Vzz more positive, but uneven p orbitals, which aren't counted, often outweigh it.", "The gradient at Ir is less sure than the known error says.", "At Y1, Y2 and Zn, a coarser mesh of k-points may change the gradient by up to a quarter, or by 0.04 × 10²¹ V/m² where it is small."]}, "run_times": {"this_property": ["r²SCAN single point with electric field gradients (16 atoms, 600 k-points): 2.3 min on 4 vCPUs (Intel Xeon).", "r²SCAN single point with electric field gradients on a coarser k-mesh as a check (16 atoms, 245 k-points): 68 s on 4 vCPUs (Intel Xeon).", "r²SCAN single point (16 atoms, 245 k-points): 82 s on 4 vCPUs (Intel Xeon).", "Together these used 19 vCPU-minutes."]}}